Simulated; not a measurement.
{"formula": "RbVF4·2H2O", "space_group": "C2/c", "property": "electric field gradients and quadrupole couplings", "method": {"name": "r²SCAN+U (U = 1 eV on V)", "program": "dft", "known_error": "In our tests on 74 crystals, none a known magnet or with a U, 83 quadrupole couplings lay typically 10% from the measured ones, but small ones can be far off, and in four salts with nearly degenerate d orbitals Fe's Mössbauer splittings were mostly 1.6 to 3 times too large."}, "notes": ["The gradients are for atoms at rest. Vzz is the tensor's principal value of largest size. A coupling is the size of eQVzz/h, for the isotope's tabulated quadrupole moment Q (Stone, IAEA, INDC(NDS)-0833, 2021). A site's number counts its element's sites in the structure's order.", "The gradients are those of the magnetic state, whose order, uneven filling of the orbitals or slight distortion can give a site a gradient or an asymmetry that the structure's symmetry forbids. Where it makes a site's atoms differ, the largest is given. An NQR line leaves out the hyperfine field of that order, which would split it.", "Our tests had no ²H. Where water or a CH₃, NH₃ or NH₄ group turns, a measured coupling is an average, and can be far smaller.", "The remaining notes are on the crystal's structure and ground state.", "In our tests on five chlorides and bromides, the gap in r²SCAN with a U was up to 1.5 eV too narrow. We have tested no fluoride, whose gap may be several eV too narrow.", "r²SCAN+U can choose the wrong magnetic order, or give one to a crystal that really has none."], "caution": "The crystal's structure or ground state is in some doubt; see the notes after the results.", "values": {"sites": {"Rb": {"Vzz_1e21_V_per_m2": 4.07, "asymmetry": 0.32, "isotope": "87Rb", "quadrupole_coupling_size_MHz": 13.1, "highest_NQR_line_MHz": 6.68}, "V": {"Vzz_1e21_V_per_m2": -8.42, "asymmetry": 0.06, "Vzz_axis": "towards a neighbouring O", "isotope": "51V", "quadrupole_coupling_size_MHz": 10.6, "highest_NQR_line_MHz": 2.27}, "O": {"Vzz_1e21_V_per_m2": -12.3, "asymmetry": 0.71, "isotope": "17O", "quadrupole_coupling_size_MHz": 7.59, "highest_NQR_line_MHz": 2.11}, "H1": {"Vzz_1e21_V_per_m2": 3.05, "asymmetry": 0.14, "isotope": "2H", "quadrupole_coupling_size_MHz": 0.211, "highest_NQR_line_MHz": 0.165}, "H2": {"Vzz_1e21_V_per_m2": 3.0, "asymmetry": 0.13, "isotope": "2H", "quadrupole_coupling_size_MHz": 0.207, "highest_NQR_line_MHz": 0.162}, "F1": {"Vzz_1e21_V_per_m2": 5.42, "asymmetry": 0.26}, "F2": {"Vzz_1e21_V_per_m2": 6.33, "asymmetry": 0.61}}}, "structure": {"cell": {"a": 11.961, "b": 6.289, "c": 9.123, "beta": 124.83}, "sites": [["Rb", "4e", 0, 0.2208, 0.25], ["V", "4c", 0.25, 0.25, 0], ["O", "8f", 0.1291, 0.3667, 0.7402], ["H", "8f", 0.0483, 0.2819, 0.6523], ["H", "8f", 0.177, 0.4063, 0.6846], ["F", "8f", 0.0905, 0.1613, 0.9846], ["F", "8f", 0.2388, 0.4733, 0.5787]], "relaxed_in": "r²SCAN+U (U = 1 eV on V)", "starting_structure": "a calculated one from the Materials Project"}, "ground_state": {"method": "r²SCAN+U", "program": "dft", "energy_above_hull_meV_per_atom": 0, "magnetic_order": "ferromagnetic", "kind_of_order_is_decided_in_this_method": false}, "notes_on_the_results": {"notes": ["Among the atoms of V, Vzz lies along 2 different directions.", "By Löwdin's projections, V's d orbitals hold 3.11 electrons, and dxy + dx²−y² − (dxz + dyz)/2 − dz² is −0.76, with z along the axis of Vzz. These counts move charge from anions to cations, so they compare only between sites with like neighbours, and to about 0.03 electron. A positive imbalance makes Vzz more positive, but uneven p orbitals, which aren't counted, often outweigh it.", "The remaining notes are on the crystal's structure and ground state.", "The magnetic order is undecided, since the lowest states are too close to rank with confidence.", "The electrons with a U may settle in several states, and this is the lowest that a search found in this cell."]}, "run_times": {"this_property": ["r²SCAN+U single point with electric field gradients (24 atoms, 144 k-points, spin-polarised): 28 s on 16 vCPUs (AMD EPYC).", "r²SCAN+U single point (24 atoms, 144 k-points, spin-polarised): 35 s on 16 vCPUs (AMD EPYC).", "Together these used 17 vCPU-minutes."]}}